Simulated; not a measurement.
{"formula": "Zr3BS2", "space_group": "C2/m", "property": "optical response and colour of a metal", "method": {"name": "r²SCAN", "program": "dft", "known_error": "In our tests on 21 metals, its reflectance near 633 nm missed the measured one by 4 percentage points in the median, but by 19 to 28 in copper, TiN and AuAl₂, and in an earlier test by 38 in VN."}, "notes": ["The spectrum is that of independent particles, without local fields or spin–orbit coupling. The free electrons' damping isn't calculated, but taken as 0.1 eV. The transitions between bands are smeared by 0.1 eV, and their lifetimes, which would smooth peaks and dips, are left out.", "A reflectance is a flat surface's at normal incidence, and the colour is that of its mirror reflection in daylight. They and ε are means over polarisations. The film is free-standing and has that mean ε, and the sunlight is AM1.5G. The sphere is far smaller than the wavelength, and a value for a range is a mean over photon energy.", "The lowest plasmon is taken as the first energy at which ε₁ rises through zero with an ε₂ under 2, or under 5 if that zero is sharp. The strongest peak of energy loss can lie far higher. Over 8 eV ε₁ often grazes zero, so the plasmon can be many eV wide, and another zero could have counted. Its energy hasn't been tested against measurement."], "values": {"unscreened_plasma_energy_of_free_electrons_eV": 2.6, "least_unscreened_plasma_energy_over_polarisations_eV": 1.83, "polarisation_of_plasmon_and_onset": "in the direction in which the crystal conducts best", "lowest_plasmon_eV": 19.83, "interband_onset_eV": null, "reflectance_percent": {"450 nm": 39, "550 nm": 40, "633 nm": 42, "650 nm": 43}, "permittivity_at_633_nm": {"ε1": 4.4, "ε2": 12}, "interband_ε2": {"0.5 eV": 69, "0.75 eV": 48, "1 eV": 24, "1.25 eV": 18, "1.5 eV": 13, "2 eV": 12, "3 eV": 11, "5 eV": 9.0}, "colour_CIELAB": {"L*": 69, "a*": 1, "b*": 1, "C*": 1}, "sunlight_absorbed_by_an_opaque_piece_percent": 49, "daylight_through_a_10_nm_film_percent": 34, "width_of_hyperbolic_range_eV": 0.0, "absorption_of_a_small_sphere_in_water_um2_per_um3": {"400 to 700 nm": 18, "700 to 1350 nm": 6.8}, "mean_interband_ε2_from_800_to_2500_nm": 32}, "structure": {"cell": {"a": 6.266, "b": 10.831, "c": 6.408, "beta": 108.82}, "sites": [["Zr", "4i", 0.2915, 0, 0.7872], ["Zr", "8j", 0.2475, 0.3195, 0.7855], ["B", "4g", 0, 0.3325, 0], ["S", "2a", 0, 0, 0], ["S", "2d", 0, 0.5, 0.5], ["S", "4h", 0, 0.1614, 0.5]], "relaxed_in": "r²SCAN", "starting_structure": "a calculated one from the Alexandria database"}, "ground_state": {"method": "r²SCAN", "program": "dft", "energy_above_hull_meV_per_atom": 32, "magnetic_order": "none"}, "notes_on_the_results": {"notes": ["The free electrons' plasma energy is 2.60 eV (3.0 at 4° from a, 2.8 along b and 1.8 nearly perpendicular to the ab plane). The plasmon is given for light polarised in the direction in which the crystal conducts best. That polarisation's ε₁ first rises through zero at 0.38 eV, but with an ε₂ of 87 that is too damped to count as a plasmon. The lowest zero that is sharp, or has little loss, is the plasmon at 19.83 eV.", "Up to 8 eV, the mean ε₂ of the transitions between bands has a local peak of 9.9 at 5.6 eV. For light polarised in the direction in which the crystal conducts best, the ε₂ of the transitions between bands is already over 1 at 0.3 eV, the lowest energy that is looked at, so no onset is given. A clear window, in which it stays under 1 just above the plasmon, is looked for only where the plasmon lies under 5 eV.", "At 633 nm, by axis, ε is −0.53 + 7.8i along a, 0.93 + 8.1i along b and 13 + 20i perpendicular to the ab plane. Depending on the polarisation, the reflectance runs from 36 to 49%, a contrast of 12 points by the unrounded values.", "The absorption of a small sphere of it in water has no strong, clear peak between 0.5 and 5 eV. The sphere's plasmon needs ε₁ near −3.5 and a small ε₂.", "From 0.51 eV to 1.99 eV, ε₁ is negative for one polarisation and positive for another, and that is the widest of several such stretches. But to count as hyperbolic it has to be larger in size than ε₂ in both, and no such range is 0.05 eV wide. Within that stretch it comes nearest at 1.40 eV, where ε is −14 + 15i along a and 21 + 14i perpendicular to the ab plane."]}, "run_times": {"this_property": ["r²SCAN single point with independent-particle optics (12 atoms, 288 k-points, 144-point k-mesh for the optics, 144 bands, k·p interpolation between the k-points): 33 s on 16 vCPUs (AMD EPYC)."]}}